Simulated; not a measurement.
{"formula": "PuOsB2", "space_group": "Pnma", "property": "orbital make-up of the electronic states", "method": {"name": "r²SCAN, with Löwdin's projections of the states", "program": "our DFT code", "known_error": "In our tests on 61 crystals, our DFT code and VASP agreed within 0.05 eV on a centre and 1 point on a share nine times in ten, but another choice of orbitals often changes a share by 10 to 60% of itself, and typically moves a centre by 0.1 eV, or by 0.3 for an early metal's d and 0.7 for a metal's p."}, "notes": ["Our DFT code projects the states on free atoms' orbitals, made orthogonal by Löwdin's method, and our own script averages over energy, so counts and shares are approximate.", "A shell's centre is the mean energy of the middle 80% of its filled states, over all its element's atoms, and its marks are the means around their 10% and 90% points. Its count includes its share of the bonds, so a formally empty shell has one too.", "Energies are from the Fermi level, and states are counted down to −12 eV, or −17 for Pu 6d and B 2p. A shell may have gaps between its marks, so its centre is a mean and needn't be a level. Weight in a distant band can pull a mark far out, and the centre too.", "In reality the 5f states of Pu are much changed by spin–orbit coupling and by correlation, which are left out, so their figures are only a rough guide.", "Densities of states are of both spins, and are converged to about 5%, except beside narrow peaks and in dips. Those at the Fermi level are averaged over about 0.1 eV, so beside a steep edge they take in its tail.", "The rest of the states lies in shells that aren't named, such as most elements' outer s, or in no orbital, as between the atoms. Most metals' empty p shells aren't projected on, so their neighbours' counts and shares take in part of that weight.", "The d shell of Pu is wide enough to take in part of the neighbours' states, so its weight in the filled states and at the Fermi level can be too high.", "These states are calculated without spin–orbit coupling, which would split Os 5d.", "The remaining notes are on the crystal's structure and ground state.", "A partly filled 5f shell has several states in r²SCAN, and a calculation can end in one that is up to 0.1 eV per atom above the lowest, with another gap and another ranking of the magnetic orders. In our tests, r²SCAN's volumes for metals with moments on plutonium ran from 6% too small to 10% too large.", "The ground state's moments on plutonium are the spins alone, without the orbital moments that spin–orbit coupling brings. The real moments on plutonium, and their order, may be quite different, and in many such metals they vanish.", "DFT can miss strong correlation in the 5f bands of plutonium, so the real states at the Fermi level may be quite different.", "r²SCAN can give a metal moments that are too large, or that the real one lacks, and can choose the wrong order."], "structure": {"cell": {"a": 5.784, "b": 5.358, "c": 6.468}, "sites": [["Pu", "4c", 0, 0.25, 0.1585], ["Os", "4c", 0.312, 0.25, 0.8133], ["B", "8d", 0.1316, 0.0866, 0.5355]], "relaxed_in": "r²SCAN", "starting_structure": "a calculated one from the Materials Project"}, "values": {"filled_shells": {"Pu 6d": {"electrons_per_atom": 2.5, "centre_eV": -3.62, "lower_mark_eV": -9.0, "upper_mark_eV": -0.8}, "Pu 5f": {"electrons_per_atom": 5.2, "centre_eV": -1.42, "lower_mark_eV": -2.8, "upper_mark_eV": -0.5}, "Os 5d": {"electrons_per_atom": 6.7, "centre_eV": -3.12, "lower_mark_eV": -6.3, "upper_mark_eV": -0.9}, "B 2p": {"electrons_per_atom": 2.3, "centre_eV": -4.3, "lower_mark_eV": -8.7, "upper_mark_eV": -1.1}}, "states_at_the_fermi_level_per_eV_per_atom": 0.43, "mean_states_per_eV_per_atom_in_ranges_from_the_fermi_level": {"−1.5 to 0 eV": 0.96, "−0.3 to 0 eV": 0.43, "0 to 0.3 eV": 0.67, "0 to 1.5 eV": 0.66}, "shares_at_the_fermi_level_percent": {"Pu 5f": 54, "Os 5d": 17, "Pu 6d": 15, "B 2p": 9, "the rest": 5}, "states_at_the_fermi_level_per_eV_per_atom_of_its_element": {"Pu 6d": 0.26, "Pu 5f": 0.93, "Os 5d": 0.3, "B 2p": 0.075}}, "ground_state": {"method": "r²SCAN", "program": "our DFT code", "energy_above_hull_meV_per_atom": 0, "magnetic_order": "ferromagnetic"}, "notes_on_the_results": {"notes": ["Within 1.5 eV of the Fermi level the density of states, per eV and atom and averaged over about 0.1 eV, is highest (1.55) at −1.15 eV. It stays above half of that from −2.23 to −0.48 eV, which reaches beyond those 1.5 eV. Within 1.5 eV of the Fermi level it is lowest (0.37) at +0.75 eV."]}, "run_times": {"this_property": ["Our DFT code, r²SCAN single point with density of states (16 atoms, 252 k-points, 1,440-point k-mesh for the density of states, spin-polarised): 2.1 min on 16 vCPUs (AMD EPYC)."]}}